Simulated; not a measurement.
{"formula": "Hf3CoB7", "space_group": "Cmcm", "property": "plasma frequency and Fermi velocity", "method": {"name": "r²SCAN", "program": "The DFT code and BoltzTraP2 26.3.1", "known_error": "In our tests on 28 metals, its plasma frequencies missed the measured ones by 13% in the median and were mostly too high, most of all in the magnets Fe and FeSn, at 1.7 and 2.6 times the measured."}, "notes": ["BoltzTraP2 interpolated the bands from 1194 irreducible k-points. The sums over the Fermi surface are at 300 K, without spin–orbit coupling. The plasma frequency is Drude's, unscreened. All electrons are taken to have one mean free path λ, which isn't calculated. Correlations that make electrons heavier are left out.", "The remaining notes are on the crystal's structure and ground state.", "r²SCAN puts the magnetic metals Cr, Fe and Co too low in energy beside many of their compounds, so one that has been made can seem unstable, most of all where that element is among its competing phases."], "structure": {"cell": {"a": 3.233, "b": 14.667, "c": 8.929}, "sites": [["Hf", "4c", 0, 0.2474, 0.25], ["Hf", "8f", 0, 0.1062, 0.5547], ["Co", "4c", 0, 0.0504, 0.25], ["B", "4c", 0, 0.4413, 0.25], ["B", "8f", 0, 0.2737, 0.5332], ["B", "8f", 0, 0.3685, 0.6514], ["B", "8f", 0, 0.4837, 0.5932]], "relaxed_in": "r²SCAN", "starting_structure": "a calculated one from the Alexandria database"}, "values": {"plasma_frequency_eV": 3.25, "rms_fermi_velocity_1e5_m_per_s": 3.8, "resistivity_times_mean_free_path_1e-16_ohm_m2": 19.0, "lowest_plasma_frequency_eV": 2.98, "highest_plasma_frequency_eV": 3.69, "resistivity_times_mean_free_path_along_best_axis_1e-16_ohm_m2": 15.5, "resistivity_times_mean_free_path_along_worst_axis_1e-16_ohm_m2": 23.5}, "ground_state": {"method": "r²SCAN", "program": "dft", "energy_above_hull_meV_per_atom": 94, "magnetic_order": "none"}, "notes_on_the_results": {"notes": ["The plasma frequency is 3.69 eV along a, 3.02 along b and 2.98 along c, with a root mean square of 3.25. On their own k-mesh, these sums have 0.27 states per eV and atom at the Fermi level.", "The resistivity times λ is 15.5 × 10⁻¹⁶ Ω m² along a, 19.8 along b and 23.5 along c, with a harmonic mean of 19.0."]}, "run_times": {"this_property": ["r²SCAN single point with band energies, 7 runs (22 atoms, 240 k-points): from 10 s (bands at 88 k-points) to 1.8 min (bands at 1,194 k-points) on 16 vCPUs, summing to 6.3 min.", "BoltzTraP2, band interpolation and Boltzmann transport, 4 runs (22 atoms, 6 bands): from 3 s (88 irreducible k-points) to 10 s (1,194 irreducible k-points) on 4 vCPUs, summing to 22 s.", "Together these used 1.7 vCPU-hours."]}}